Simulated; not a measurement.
{"formula": "CoFe2O4", "space_group": "Imma", "property": "the elastic constants, and the bulk, shear and Young's moduli", "method": {"name": "small strains, starting from the crystal as relaxed in LDA", "program": "our DFT code", "run_in": "LDA", "as_run": ["Our DFT code strained the relaxed crystal, in LDA."], "by_quantity": ["elastic constant C₁₁, elastic constant C₁₂, elastic constant C₁₃, elastic constant C₃₃, elastic constant C₄₄, elastic constant C₆₆: LDA; in the model cell's axes, which needn't be the real crystal's"], "in_general": "The cell is strained slightly along each independent direction, its atoms are relaxed, and the elastic constants are read from the stresses, in the ground state's own method and magnetic order. The moduli are Hill's means for a dense polycrystal at 0 K. They say how a perfect crystal gives at first, and nothing of when it yields or breaks. Our DFT code, VASP or ABINIT gives the forces and stresses, and our own scripts fit the constants to them. Outside our DFT code they also relax the atoms, and they correct VASP's stress for its cutoff.", "caveats": ["The ground state's runs didn't search the filling of the open d or f shell, so a state of lower energy, perhaps with a gap, may have been missed.", "The real crystal is a cubic spinel that is mostly inverse, with Co and Fe mixed on the octahedral sites. This is an ordered model of the wholly inverse one, in Imma, whose a and b axes lie at 45° to the cube's."]}, "notes": ["Our DFT code strained the relaxed crystal, in LDA."], "values": {"bulk_modulus_in_GPa": 255, "shear_modulus_in_GPa": 65, "Young's_modulus_in_GPa": 180}, "structure": {"cell": {"a": 5.559, "b": 5.644, "c": 8.003}, "sites": [["Co", "4a", 0, 0, 0], ["Fe", "4c", 0.25, 0.25, 0.25], ["Fe", "4e", 0, 0.25, 0.6221], ["O", "8h", 0, 0.0208, 0.2372], ["O", "8i", 0.2258, 0.25, 0.0142]], "relaxed_in": "LDA", "starting_structure": "a guess, made by putting its elements into the structure of NiFe2O4 from the Materials Project"}, "notes_on_the_results": {"notes": ["Elastic constants in GPa (atoms relaxed under strains of about 2%, x along a and y in the plane of a and b): C₁₁ = 343, C₁₂ = 198, C₁₃ = 209, C₂₂ = 350, C₂₃ = 221, C₃₃ = 347, C₄₄ = 65.5, C₅₅ = 66.8, C₆₆ = 57.8.", "A polycrystal, by Hill's mean: bulk modulus 255 GPa, shear modulus 65.3 GPa, Young's modulus 180 GPa, Poisson's ratio 0.38."]}, "run_times": {"this_calculation": ["Our DFT code, LDA relaxation in a fixed cell for the elastic constants, 7 runs (14 atoms, 12×12×12 k-mesh, spin-polarised): from 2.7 min (4 steps) to 6.9 min (5 steps) on 16 vCPUs, summing to 30 min."]}}